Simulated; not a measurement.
{"formula": "Y3CBiN", "space_group": "P-3m1", "property": "relaxed structure and formation energy", "method": {"name": "r²SCAN", "program": "dft", "known_error": "On compounds other than oxides and halides in our tests, it missed measured formation enthalpies by 0.06 eV per atom and volumes by 1.6% on average. Its competing phases and elements may have used any of our builds. Put on one zero, their energies agreed within 0.13 meV per atom in nine of ten, but about one magnetic run in fifty ended in another state."}, "notes": ["A learned potential took the relaxation's first steps, and DFT finished it. No distortion of lower symmetry was looked for, except any that an order of spins or orbitals brings, so the crystal may be unstable against one.", "The values with spin–orbit coupling rest on a further run, with no atom moved. All the others leave it out.", "The hull is built from a list of measured and predicted phases of these elements, in the same method. Most of those were relaxed by a learned potential and then loosely by DFT, which in a few left the potential's cell as it was.", "In our tests the cohesive energies of 22 transition metals missed by 0.4 eV per atom on average, and a compound carries its elements' errors in proportion.", "Without spin–orbit coupling, which lowers free atoms of Tl, Pb, Bi and Po, the cohesive energy is too high.", "The states at the Fermi level are averaged over about 0.1 eV.", "A label such as Y1 counts that element's sites, in the structure's order.", "Our list of phases has no other structure of this formula, so none was compared."], "structure": {"cell": {"a": 3.603, "c": 21.348}, "sites": [["Y", "1a", 0, 0, 0], ["Y", "1b", 0, 0, 0.5], ["Y", "2d", "1/3", "2/3", 0.1247], ["Y", "2d", "1/3", "2/3", 0.3715], ["C", "2d", "1/3", "2/3", 0.5746], ["Bi", "2c", 0, 0, 0.2426], ["N", "2d", "1/3", "2/3", 0.9327]], "relaxed_in": "r²SCAN", "before_relaxation": {"source": "a calculated one from the Open Quantum Materials Database", "space_group": "P-3m1", "cell": {"a": 3.595, "c": 21.471}, "sites": [["Y", "1a", 0, 0, 0], ["Y", "1b", 0, 0, 0.5], ["Y", "2d", "1/3", "2/3", 0.1243], ["Y", "2d", "1/3", "2/3", 0.3718], ["C", "2d", "1/3", "2/3", 0.5737], ["Bi", "2c", 0, 0, 0.2436], ["N", "2d", "1/3", "2/3", 0.9324]]}}, "values": {"formation_energy_eV_per_atom": -1.058, "energy_above_hull_meV_per_atom": 124, "cohesive_energy_eV_per_atom": 5.57, "band_gap_eV": 0.0, "states_at_fermi_level_per_eV_per_atom": 0.31, "unenhanced_sommerfeld_coefficient_mJ_per_K2_per_mol_of_atoms": 0.73, "density_g_per_cm3": 6.94, "volume_Å3_per_atom": 20.0, "magnetic_order": "none", "formation_energy_with_spin_orbit_eV_per_atom": -1.053, "band_gap_with_spin_orbit_eV": 0.0, "states_at_fermi_level_with_spin_orbit_per_eV_per_atom": 0.27, "dimensions_of_bonding": 3, "is_polar": false, "nearest_neighbours_Å": {"Y–C": 2.38, "Y–N": 2.41, "Y–Bi": 3.26}, "neighbours": {"Y1": "6 N at 2.53 Å and 12 Y (6 at 3.38 and 6 at 3.60 Å) [YN₆ octahedron]", "Y2": "6 C at 2.62 Å and 12 Y (6 at 3.44 and 6 at 3.60 Å) [YC₆ octahedron, angles 87 to 93°]", "Y3": "3 N at 2.41 Å, 3 Bi at 3.26 Å and 9 Y (3 at 3.38 and 6 at 3.60 Å)", "Y4": "3 C at 2.38 Å, 9 Y (3 at 3.44 and 6 at 3.60 Å) and 3 Bi at 3.45 Å", "C": "6 Y (3 at 2.38 and 3 at 2.62 Å) [CY₆ octahedron, uneven bonds, angles 87 to 98°]", "Bi": "6 Y (3 at 3.26 and 3 at 3.45 Å) and 6 Bi at 3.60 Å [anticuboctahedron]", "N": "6 Y (3 at 2.41 and 3 at 2.53 Å) [NY₆ octahedron, angles 86 to 97°]"}, "lowest_mixture_of_other_formulas": [{"formula": "YBi", "space_group": "Fm-3m", "share_of_atoms": 0.333, "formation_energy_eV_per_atom": -1.128, "structure_is_from": "the Materials Project"}, {"formula": "YN", "space_group": "Fm-3m", "share_of_atoms": 0.333, "formation_energy_eV_per_atom": -1.959, "structure_is_from": "the Materials Project"}, {"formula": "Y3C4", "space_group": "P4/mnc", "share_of_atoms": 0.233, "formation_energy_eV_per_atom": -0.475, "structure_is_from": "the Materials Project"}, {"formula": "Y2C", "space_group": "R-3m", "share_of_atoms": 0.1, "formation_energy_eV_per_atom": -0.418, "structure_is_from": "the Materials Project"}], "energy_above_that_mixture_meV_per_atom": 124}, "notes_on_the_results": {"notes": ["Through its 0 to 6 C and 0 to 6 N, each Y shares edges with 3 to 12 Y, and corners with 6 to 9 Y (Y–N/C–Y 97 to 176°). That count leaves out Bi.", "The formation energy is relative to hcp Y (ferromagnetic in r²SCAN, unlike the real metal; the moments lower that metal by about 40 meV per Y atom), graphite, rhombohedral Bi and N₂ molecules.", "No lower state came from starting with parallel or opposed spins."]}, "run_times": {"relaxation_and_ground_state": ["The learned potential PET-MAD, first guess at the structure, which DFT may not use (12 atoms): 10 s on 4 vCPUs (AMD EPYC).", "r²SCAN single point, 7 runs (12 atoms): from 10 s (200 k-points, light settings) to 36 s (98 k-points, spin-polarised) on 4 vCPUs, summing to 2.1 min.", "r²SCAN single point, 2 runs (24 atoms, 100 k-points, spin-polarised, light settings): 14 to 18 s each on 16 vCPUs (AMD EPYC).", "r²SCAN relaxation (12 atoms, 200 k-points, 6 steps): 8 s on 16 vCPUs (AMD EPYC).", "r²SCAN single point with band energies (12 atoms, 242 k-points, bands at 107 k-points): 12 s on 16 vCPUs (Intel Xeon).", "r²SCAN single point with density of states (12 atoms, 144 k-points, 1,152-point k-mesh for the density of states): 8 s on 16 vCPUs (AMD EPYC).", "r²SCAN+SOC single point with density of states (12 atoms, 144 k-points, 1,152-point k-mesh for the density of states): 16 s on 16 vCPUs (AMD EPYC).", "Together these used 29 vCPU-minutes."]}}